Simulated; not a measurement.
{"formula": "Li2Ba2SbAs", "space_group": "P-6m2", "property": "point defect", "of": {"defect": "Fe on Li's site", "site": ["Li", "1d", "1/3", "2/3", 0.5]}, "method": {"name": "r²SCAN+rVV10 supercell at one k-point, searched from several starting structures in PBEsol, corrected for its size, and set against HSE06's band edges", "program": "VASP 6.6.1, with our DFT code for the band edges and the permittivity, and pydefect 0.10.1 for the correction", "known_error": "Twenty-nine levels of Ti to Cu, nearly all in tetrahedral semiconductors, were 0.2 eV from measured ones on average, but both in gaps of over 3.5 eV were 0.8 too high; formation energies were 0.5 eV off for Schottky and Frenkel pairs, nearly all in halides, and a like calculation of neutral oxygen vacancies was 0.8 eV off."}, "notes": ["Charges from +3 to −3 were calculated, in a supercell of 48 atoms whose images lie 9.5 Å apart. There, at one mean-value k-point, away from Γ, VASP relaxed 39 defect structures with PBEsol, and then, with r²SCAN+rVV10, the best at each charge that the defect held. A relaxation stops, often at its first step in the second functional, once it is predicted to gain under 4 meV more in the first or 8 meV in the second, and that gain is counted. One that runs out of steps may have up to 50 meV left. The size correction (after Kumagai and Oba) uses a static permittivity of 17 to 29 by axis. Of two sites it is on the one that is lowest at a charge of +1, by 0.14 eV in PBEsol. Its other charges were started only there, and on another site its levels may differ.", "Where Fe has a partly filled d or f shell, its levels are less sure, since r²SCAN misplaces such a shell.", "The remaining notes are on the crystal's structure and ground state.", "Without spin–orbit coupling, a narrow gap in r²SCAN+rVV10 of a compound of Sb, Te, Hg or Tl can be too wide as well as too narrow.", "With spin–orbit coupling a gap in r²SCAN+rVV10 is usually too narrow, so it needn't be nearer the real one than the gap without."], "caution": "Some of these results are doubtful; see the notes after them.", "structure": {"cell": {"a": 4.76, "c": 8.955}, "sites": [["Li", "1a", 0, 0, 0], ["Li", "1d", "1/3", "2/3", 0.5], ["Ba", "2i", "2/3", "1/3", 0.2402], ["Sb", "1b", 0, 0, 0.5], ["As", "1c", "1/3", "2/3", 0]], "relaxed_in": "r²SCAN+rVV10", "starting_structure": "a calculated one from the Open Quantum Materials Database"}, "values": {"host_band_gap_eV": 1.34, "stable_charges": [1, 0], "transition_levels": [{"charges": "+1/0", "above_valence_band_eV": 0.64, "below_conduction_band_eV": 0.7}], "formation_energy_with_fermi_level_at_valence_band_top_eV": {"+1": 0.51, "0": 1.15, "-1": 2.68, "-2": 4.53}, "formation_energy_with_fermi_level_in_mid_gap_eV": 1.15, "growth_for_these_energies": {"favours_the_defect": "most", "chemical_potentials_from_elements_at_0_K_eV": {"Fe": 0.0, "Li": -0.94}, "in_equilibrium_with": ["the phases into which the crystal would decompose, in its place", "elemental Fe", "solid LiBaAs (structure by analogy)", "solid Ba₅As₄ (structure by analogy)", "solid BaFe₂As₂ from the Materials Project"]}, "unpaired_electrons": {"+1": 4, "0": 3}, "capture_of_a_carrier": {"charge_before": 1, "captures": "electron", "zero_phonon_line_eV": 0.7, "relaxation_energy_eV": 0.28, "mean_phonon_energy_meV": 17, "huang_rhys_factor": 16.7, "classical_barrier_to_nonradiative_capture_eV": 0.16, "emission_peak_if_radiative_eV": 0.43, "emission_width_at_300_K_eV": 0.29}}, "ground_state": {"method": "r²SCAN+rVV10", "program": "our DFT code", "energy_above_hull_meV_per_atom": 14, "magnetic_order": "none"}, "notes_on_the_results": {"notes": ["Aligned by the mean electrostatic potential, HSE06's valence-band top lies 0.20 eV below r²SCAN+rVV10's, and its conduction-band bottom 0.12 eV above r²SCAN+rVV10's, whose gap is 1.03 eV with the supercell's settings. These values leave out spin–orbit coupling, which narrows the ground state's gap by 0.16 eV. Unless it is said below, a deep level stays put while those edges move, so its depth changes by that edge's shift.", "No negative state was found to be stable in the gap (though the crossing (0/−1) lies only 0.19 eV inside the conduction band).", "At a charge of +1, with four unpaired electrons and 94% of the atoms' spin on one Fe, it has 3 Sb at 2.68 Å, where Li had 3 Sb at 2.75 Å. At a charge of 0, with three unpaired electrons and 98% of the atoms' spin on one Fe, it has 3 Sb at 2.71 to 2.75 Å, where Li had 3 Sb at 2.75 Å.", "These energies put the crystal 14 meV per atom above its competing phases of other formulas, which is within the functional's error, so it is taken as level with them, which narrows the chemical potentials' range or fixes them.", "At a charge of +1 the defect can capture an electron from the conduction-band bottom, which frees 0.70 eV. The atoms then move, by 2.8 amu^½ Å in mass-weighted distance, and give 0.28 eV to phonons, so the emission peaks at 0.43 eV. Of that relaxation, 0.11 eV is the correction for the cell's size, mostly for the ions' polarisation beyond it. The motion and its forces are only those within the cell. By the forces that set off that motion, the phonons' mean energy is 17 meV, and so the Huang–Rhys factor is 17. That makes the band 0.16 eV wide at half its height in the cold, and 0.29 eV at 300 K. The two states' parabolas cross 0.16 eV up, which is the classical barrier to capture without light. Any error in HSE06's gap passes into these energies. Stiff modes rule the phonons' mean energy, so the Huang–Rhys factor is a lower bound. This isn't the light of a transition within Fe's own d or f shells, which wasn't calculated. In our tests in GaN, this method's emission peaks were 0.15 to 0.9 eV too low.", "With the Fermi level at the valence-band top, the formation energy is 3.24 eV at a charge of +3 and 7.49 eV at −3. By these runs those charges are never stable, and in a larger cell the defect may not keep them.", "At a charge of −2, where it isn't stable, the last carriers may be the band's own, which only so small a cell holds near the defect. Only the nearest neighbours are listed, so longer bonds may be left out."]}, "run_times": {"this_property": ["Our DFT code, r²SCAN single point, 2 runs (6 atoms): 8 s (75 k-points) and 16 s (320 k-points) on 4 vCPUs (Intel Xeon).", "Our DFT code, r²SCAN single point with band energies, 3 runs (6 atoms): from 9 s (75 k-points, bands at 18 k-points) to 17 s (75 k-points, bands at 56 k-points) on 4 vCPUs (Intel Xeon), summing to 39 s.", "Our DFT code, HSE06 single point with band energies (6 atoms, 108 k-points, bands at 1 k-point): 53 s on 16 vCPUs (Intel Xeon).", "Our DFT code, r²SCAN DFPT Γ-point phonons, permittivity and Born charges with their ground state (6 atoms, 196 k-points, further k-points of its own for the field's response): 49 s on 16 vCPUs (Intel Xeon).", "pydefect, finite-size charge corrections, 45 runs: 2 to 4 s each on 4 vCPUs, summing to 1.9 min.", "Its runs, timed or not, include those on the perfect crystal, and any on an element, but not those behind its hull of competing phases."]}}